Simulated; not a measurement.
{"formula": "Ca4FeSn8", "space_group": "Pmm2", "property": "magnetic ground state among collinear orders", "method": {"name": "r²SCAN", "program": "dft", "known_error": "On metals of V to Ni other than oxides and halides in our tests, it told rightly whether a magnet has a net moment or is an antiferromagnet in 82 of 96, made strong magnets' net moments 14% too large on average, and gave moments to 13 of 22 that have no magnetic order. Its competing phases and elements may have used any of our builds. Put on one zero, their energies agreed within 0.13 meV per atom in nine of ten, but about one magnetic run in fifty ended in another state."}, "notes": ["The moments are spins alone, and a site's is that within a sphere whose radius is about 0.4 of its atom's shortest bond.", "The values with spin–orbit coupling rest on a further run, with no atom moved and the spins started along c. All the others leave it out.", "r²SCAN puts the magnetic metals Cr, Fe and Co too low in energy beside many of their compounds, so one that has been made can seem unstable, most of all where that element is among its competing phases.", "Plain r²SCAN's moments in the antiferromagnetic metals that we tested were about right where the measured ones are large, but 1 to 2 μB too high where those are about 2 μB or less. Plain r²SCAN also gives moments, small or large, to many metals that have no magnetic order."], "caution": "Some of these results are doubtful; see the notes after them.", "values": {"magnetic_order": "antiferromagnetic", "kind_of_order_is_decided_in_this_method": true, "net_moment_μB_per_formula_unit": 0.0, "site_moments_μB": {"Fe": [2.52, -2.52]}, "with_spin_orbit": {"sizes_of_spin_moments_μB": {"Fe": 2.53}}, "without_it_on_the_same_k_points": {"sizes_of_spin_moments_μB": {"Fe": 2.53}}, "list_of_orders": [{"order": "the ground state's order (spins opposed in all of the Fe–Fe pairs at 4.51 Å, all at 4.67 Å and all at 16.49 Å)", "energy_meV_per_magnetic_atom": -17.0}, {"order": "spins opposed in all of the Fe–Fe pairs at 4.51 Å, all at 4.67 Å and none at 16.49 Å", "energy_meV_per_magnetic_atom": -16.9}, {"order": "spins opposed in all of the Fe–Fe pairs at 4.51 Å, none at 4.67 Å and none at 16.49 Å", "energy_meV_per_magnetic_atom": -5.6}, {"order": "parallel spins", "energy_meV_per_magnetic_atom": 0}]}, "structure": {"cell": {"a": 4.516, "b": 4.67, "c": 16.394}, "sites": [["Ca", "1a", 0, 0, 0], ["Ca", "1b", 0, 0.5, 0.4881], ["Ca", "1c", 0.5, 0, 0.1851], ["Ca", "1d", 0.5, 0.5, 0.6933], ["Fe", "1a", 0, 0, 0.7904], ["Sn", "1a", 0, 0, 0.3402], ["Sn", "1a", 0, 0, 0.6345], ["Sn", "1b", 0, 0.5, 0.1568], ["Sn", "1b", 0, 0.5, 0.8603], ["Sn", "1c", 0.5, 0, 0.5173], ["Sn", "1c", 0.5, 0, 0.8578], ["Sn", "1d", 0.5, 0.5, 0.0306], ["Sn", "1d", 0.5, 0.5, 0.3305]], "relaxed_in": "r²SCAN", "starting_structure": "a calculated one from the Alexandria database"}, "ground_state": {"method": "r²SCAN", "program": "dft", "energy_above_hull_meV_per_atom": 134}, "notes_on_the_results": {"notes": ["By their coarse meshes of k-points, the list's energies can be several meV off.", "Spins are opposed in all of the Fe–Fe pairs at 4.52 Å and in all at 4.67 Å. The spins form alternating (111) layers, 3.2 Å apart.", "This is the lowest state found from 13 collinear starts. The list's distances and energies, per Fe, are from rougher runs with fewer k-points, on the structure relaxed from parallel spins. With the two compared states relaxed and with the full k-points, this state lies 9.2 meV per Fe below parallel spins. The list leaves out further states, from +1.5 up."]}}